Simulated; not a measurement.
{"formula": "Zn2Sn2AsP3", "space_group": "C2", "property": "self-trapping of a carrier as a small polaron", "of": {"carrier": "electron"}, "method": {"name": "r²SCAN supercell at one k-point, searched from several distortions in PBEsol, with the carrier's self-interaction avoided by taking its energy from an orbital of the distorted, neutral cell and its forces from a run with a twentieth of it", "program": "VASP 6.6.1, with our DFT code for the permittivities", "known_error": "In 34 cases in oxides and halides, of which only three were free holes, it agreed with measurement on whether a carrier traps itself."}, "notes": ["A starting distortion around a single atom was calculated for Sn and Zn, and for no other element.", "Only a few of the crystal's bonds and sites were distorted, so a trap elsewhere isn't ruled out.", "The values leave out spin–orbit coupling."], "values": {"trapping_energy_eV": 0.0}, "structure": {"cell": {"a": 12.781, "b": 5.695, "c": 5.71, "beta": 116.55}, "sites": [["Zn", "4c", 0.1293, 0, 0.8695], ["Sn", "4c", 0.1256, 0.512, 0.379], ["As", "2a", 0, 0.229, 0], ["P", "2b", 0, 0.7797, 0.5], ["P", "4c", 0.2501, 0.2582, 0.7693]], "relaxed_in": "r²SCAN", "starting_structure": "a calculated one from the Open Quantum Materials Database"}, "ground_state": {"method": "r²SCAN", "program": "our DFT code", "energy_above_hull_meV_per_atom": 3, "magnetic_order": "none"}, "notes_on_the_results": {"notes": ["The supercell has 48 atoms, and its images lie 10.7 Å apart. In that cell, at one mean-value k-point, away from Γ, VASP relaxed three starting distortions with PBEsol, in which none bound the electron, and then the likeliest of them with r²SCAN. In r²SCAN, at that k-point, the undistorted cell's lowest empty orbital is 43% on P, 38% on Sn and 16% on Zn, counting only what lies within spheres about the atoms, which would miss much of it if it is s-like.", "No self-trapped electron was found. From the likeliest starting structure it spread too far to count as localised in both functionals, even when the forces that it exerts on the atoms were artificially increased. So the trapping energy is given as 0. A large polaron, wider than the cell, isn't ruled out.", "The remaining notes are on the crystal's structure and ground state.", "At its size, the gap in r²SCAN is typically 20 to 40% too narrow, by our tests, and can be under half the real one."]}, "run_times": {"this_property": ["Our DFT code, r²SCAN single point (8 atoms, 48 k-points): 13 s on 4 vCPUs (Intel Xeon Platinum 8488C).", "Our DFT code, r²SCAN DFPT Γ-point phonons, permittivity and Born charges with their ground state (8 atoms, 128 k-points, 9×9×9 k-mesh for the density and further k-points of its own for the field's response): 2.2 min on 16 vCPUs (AMD EPYC).", "pydefect, finite-size charge corrections: 2 s on 4 vCPUs (AMD EPYC)."]}}